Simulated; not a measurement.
{"material": "I4₁/amd Sn(101) on Fm-3m LaH₂(111)", "family": "joints between two conductors", "design": {"substrate": "LaH2", "film": "Sn", "fit": 1}, "method": "One abrupt interface between two stoichiometric slabs in vacuum, at 0 K, with the film strained to the substrate. Indices are on the axes of each space group's standard setting. Each crystal was relaxed beforehand in r²SCAN+rVV10 in VASP. The learned potential PET-MAD ranked its faces and endings, and with D3 chose the arrangement, and but for magnetic metals and some other magnets set the film's thinning and inner displacements and each slab's far face, which DFT holds as they are. r²SCAN+rVV10 in our DFT code (PAW, 480 eV, dipole correction) relaxed up to 6 Å on each side of the interface, and the same atoms of each slab alone, for up to three pairs of endings. The values are those of the pair with the highest work of separation less the cost of its two cuts, which is the potential's less what the bare slabs gain in DFT.", "check_against_measurements": {"summary": "The works were compared with published values for 30 pairs. The 6 pairs of solid elements, whose values rest on estimated surface energies, were 0.27 J/m² off (root mean square), but the 24 of a metal on a carbide, nitride or boride, mostly measured as liquid drops and then raised by 28% (the median by which the solid metals' calculated surface energies exceed their liquids' measured surface tensions), were 1.3 J/m² too high on average, and their differences hardly beat predicting none (1.15 against 1.26 J/m²). The work functions of 41 faces, nearly all of elements, were 0.31 eV off, and 0.11 eV too low on average. Works between other compounds, and the distance, are unchecked. About a fifth of the library was added after this comparison: most of its magnets, ordered alloys and semimetals, every crystal of over 24 atoms, and those with Pr, Nd or a noble gas.", "properties": {"work of separation": {"bar": "missed, with an error in a change of 1.18 J/m², against a bar of 0.45 and 1.44 for predicting no change", "least_change_taken_as_resolved": "1.45 J/m²"}, "contact potential": {"bar": "missed, with an error in a change of 0.41 eV, against a bar of 0.30 and 0.82 for predicting no change", "least_change_taken_as_resolved": "0.45 eV"}}}, "warnings": ["Nothing tests how far the two crystals would react in time, or whether this interface could be grown. Other faces, endings or oxygen contents can give very different values."], "caution": "Some of these results are doubtful; see the notes after them.", "substrate": {"formula": "LaH2", "space_group": "Fm-3m", "lattice_lengths_A": [5.651, 5.651, 5.651], "face": "(111)", "cells_in_the_ending": 1, "outer_planes_before_relaxing": "H, La at 0.8 Å, H at 1.6 Å", "on_the_relaxed_bare_face": "each element's outermost atom lies at a depth of 0.0 Å for H and 0.9 Å for La", "bare_work_function_eV": 2.57}, "film": {"formula": "Sn", "space_group": "I4_1/amd", "lattice_lengths_A": [5.836, 5.836, 3.185], "face": "(101)", "cells_in_the_ending": 1, "outer_planes_before_relaxing": "Sn, Sn at 0.7 Å, Sn at 2.8 Å", "note": "The lattice lengths are the unstrained crystal's, and the bare levels the strained film's.", "bare_work_function_eV": 4.14}, "fit": "4 cells of Sn(101) on 6 of LaH₂(111), with [10-1] along [1-21], in 83.0 Å² and 112 atoms; the film is strained by +4.1% and +2.7% in the plane and −3.1% along its normal", "values": {"work_of_separation_J_per_m2": 1.48, "shortest_distance_across_A": 3.2, "contact_potential_eV": 1.57}, "standard_errors": {}, "definitions": {"work_of_separation_J_per_m2": "The energy to part the interface into two relaxed slabs, with the film still strained.", "shortest_distance_across_A": "The shortest distance between an atom of the substrate and one of the film.", "contact_potential_eV": "The film's work function less the substrate's, on the bare faces that join."}, "search": ["the learned potential PET-MAD, with D3's dispersion, relaxed 32 placings, and has a work of separation of 1.55 J/m² for this one", "LaH₂ ends, before relaxing and in one cell of its face, in H, La at 0.8 Å, H at 1.6 Å", "Sn ends, before relaxing and in one cell of its face, in Sn, Sn at 0.7 Å, Sn at 2.8 Å"], "other_endings": [], "bonding": "shortest distance across 3.20 Å (Sn–H, the film's atom first); contacts within 1.17 times their covalent radii and 0.7 Å of both atoms' shortest: Sn–La 24.1 per nm² at 3.28–3.95 Å", "structure": {"cell_A": [[0.0, 6.921, 0.0], [-11.987, 0.0, 0.0], [0.0, 0.0, 38.4]], "symbols": "H La H H La H H La H H La H H La H H La H H La H H La H H La H H La H H La H H La H H La H H La H H La H H La H H La H H La H H La H H La H H La H H La H H La H H La H Sn Sn Sn Sn Sn Sn Sn Sn Sn Sn Sn Sn Sn Sn Sn Sn Sn Sn Sn Sn Sn Sn Sn Sn Sn Sn Sn Sn Sn Sn Sn Sn Sn Sn Sn Sn Sn Sn Sn Sn", "substrate_atoms": 72, "positions_from_the_learned_potential_A": [[-8.0, 2.31, 7.11], [-7.99, 6.92, 8.0], [-6.0, 1.15, 8.72], [-7.99, 0.0, 10.34], [-5.99, 1.15, 11.19], [-7.99, 2.31, 12.01], [-5.99, 1.15, 13.64], [-7.99, 2.32, 14.43], [-7.98, 0.02, 15.26], [-7.93, 2.29, 16.87], [-8.04, 0.04, 17.72], [-5.99, 1.16, 17.77], [-9.99, 5.77, 7.11], [-9.99, 3.46, 8.0], [-8.0, 4.61, 8.72], [-9.99, 3.46, 10.34], [-7.99, 4.61, 11.19], [-9.99, 5.77, 12.01], [-7.99, 4.61, 13.64], [-9.98, 5.76, 14.43], [-9.99, 3.47, 15.27], [-10.05, 5.76, 16.87], [-9.93, 3.5, 17.72], [-7.99, 4.65, 16.94], [-4.0, 2.31, 7.11], [-4.0, 6.92, 8.0], [-2.01, 1.15, 8.72], [-4.0, 0.0, 10.34], [-2.0, 1.15, 11.19], [-4.0, 2.31, 12.01], [-2.0, 1.15, 13.64], [-3.99, 2.3, 14.4], [-4.0, 6.92, 15.25], [-4.02, 2.32, 16.83], [-3.96, 6.92, 17.75], [-1.98, 1.16, 17.86], [-6.0, 5.77, 7.11], [-5.99, 3.46, 8.0], [-4.01, 4.61, 8.72], [-5.99, 3.46, 10.34], [-3.99, 4.61, 11.19], [-5.99, 5.77, 12.01], [-4.0, 4.61, 13.64], [-6.0, 5.76, 14.42], [-5.99, 3.45, 15.27], [-5.98, 5.83, 16.87], [-6.02, 3.49, 17.77], [-4.01, 4.62, 17.83], [-0.0, 2.31, 7.11], [-0.0, 6.92, 8.0], [-10.0, 1.15, 8.72], [-0.0, 0.0, 10.34], [-9.99, 1.15, 11.19], [-11.99, 2.31, 12.01], [-9.99, 1.15, 13.64], [-11.96, 2.31, 14.43], [-0.01, 6.91, 15.27], [-0.02, 2.37, 16.88], [-11.97, 0.02, 17.77], [-9.99, 1.19, 16.95], [-2.0, 5.77, 7.11], [-2.0, 3.46, 8.0], [-0.01, 4.61, 8.72], [-2.0, 3.46, 10.34], [-11.98, 4.61, 11.19], [-2.0, 5.77, 12.01], [0.0, 4.61, 13.64], [-1.99, 5.76, 14.4], [-1.99, 3.45, 15.25], [-1.96, 5.78, 16.83], [-2.02, 3.46, 17.75], [-11.98, 4.61, 17.82], [-4.51, 5.57, 31.29], [-4.51, 1.61, 30.98], [-4.51, 3.79, 28.8], [-4.51, 6.9, 28.36], [-4.52, 2.15, 26.15], [-4.51, 5.2, 25.52], [-4.52, 0.44, 23.4], [-4.51, 3.56, 22.87], [-4.62, 5.8, 20.79], [-4.38, 1.99, 20.36], [-10.51, 5.57, 31.29], [-10.5, 1.61, 30.98], [-10.51, 3.79, 28.8], [-10.51, 6.9, 28.36], [-10.51, 2.15, 26.15], [-10.51, 5.2, 25.52], [-10.5, 0.38, 23.28], [-10.53, 3.61, 22.83], [-10.53, 5.58, 20.51], [-10.47, 1.62, 20.4], [-7.51, 2.11, 31.29], [-7.51, 5.07, 30.98], [-7.51, 0.33, 28.8], [-7.51, 3.44, 28.36], [-7.51, 5.61, 26.15], [-7.51, 1.74, 25.52], [-7.52, 3.85, 23.28], [-7.5, 0.17, 22.82], [-7.49, 2.12, 20.49], [-7.55, 5.07, 20.4], [-1.51, 2.11, 31.29], [-1.51, 5.07, 30.98], [-1.52, 0.33, 28.8], [-1.52, 3.44, 28.36], [-1.52, 5.61, 26.15], [-1.52, 1.74, 25.52], [-1.53, 3.9, 23.41], [-1.53, 0.09, 22.87], [-1.41, 2.35, 20.8], [-1.65, 5.46, 20.36]], "relaxed_positions_A": [[-8.0, 2.31, 7.11], [-7.99, 6.92, 8.0], [-6.0, 1.15, 8.72], [-7.99, 0.0, 10.34], [-5.99, 1.15, 11.19], [-7.99, 2.31, 12.01], [-5.99, 1.15, 13.64], [-8.0, 2.31, 14.4], [-7.99, -0.0, 15.31], [-8.01, 2.31, 16.87], [-8.03, -0.01, 17.78], [-6.0, 1.11, 17.39], [-9.99, 5.77, 7.11], [-9.99, 3.46, 8.0], [-8.0, 4.61, 8.72], [-9.99, 3.46, 10.34], [-7.99, 4.61, 11.19], [-9.99, 5.77, 12.01], [-7.99, 4.61, 13.64], [-9.99, 5.77, 14.41], [-10.0, 3.46, 15.32], [-10.0, 5.77, 16.87], [-9.97, 3.47, 17.79], [-8.0, 4.61, 17.43], [-4.0, 2.31, 7.11], [-4.0, 6.92, 8.0], [-2.01, 1.15, 8.72], [-4.0, 0.0, 10.34], [-2.0, 1.15, 11.19], [-4.0, 2.31, 12.01], [-2.0, 1.15, 13.64], [-3.99, 2.33, 14.4], [-4.0, 6.96, 15.25], [-4.0, 2.23, 16.86], [-3.97, 6.87, 17.66], [-2.01, 1.18, 17.7], [-6.0, 5.77, 7.11], [-5.99, 3.46, 8.0], [-4.01, 4.61, 8.72], [-5.99, 3.46, 10.34], [-3.99, 4.61, 11.19], [-5.99, 5.77, 12.01], [-4.0, 4.61, 13.64], [-5.99, 5.77, 14.42], [-6.03, 3.44, 15.25], [-6.05, 5.76, 16.9], [-6.0, 3.42, 17.68], [-4.01, 4.6, 16.62], [-0.0, 2.31, 7.11], [-0.0, 6.92, 8.0], [-10.0, 1.15, 8.72], [-0.0, 0.0, 10.34], [-9.99, 1.15, 11.19], [-11.99, 2.31, 12.01], [-9.99, 1.15, 13.64], [-11.99, 2.31, 14.41], [-0.0, 6.92, 15.3], [-0.04, 2.33, 16.9], [-11.99, 0.01, 17.77], [-10.0, 1.17, 17.46], [-2.0, 5.77, 7.11], [-2.0, 3.46, 8.0], [-0.01, 4.61, 8.72], [-2.0, 3.46, 10.34], [-11.98, 4.61, 11.19], [-2.0, 5.77, 12.01], [0.0, 4.61, 13.64], [-2.0, 5.77, 14.4], [-1.97, 3.45, 15.26], [-1.96, 5.82, 16.85], [-2.09, 3.48, 17.71], [-12.02, 4.61, 17.48], [-4.42, 5.92, 31.44], [-4.42, 1.95, 31.13], [-4.42, 4.13, 28.95], [-4.42, 7.25, 28.51], [-4.42, 2.5, 26.3], [-4.42, 5.54, 25.68], [-4.45, 0.9, 23.41], [-4.43, 3.91, 23.03], [-4.41, 4.92, 20.27], [-4.38, 1.83, 20.43], [-10.41, 5.92, 31.44], [-10.41, 1.95, 31.13], [-10.42, 4.13, 28.95], [-10.42, 7.25, 28.51], [-10.42, 2.5, 26.3], [-10.41, 5.54, 25.68], [-10.43, 0.88, 23.56], [-10.4, 3.98, 22.98], [-10.4, 5.57, 20.42], [-10.43, 1.61, 20.6], [-7.42, 2.46, 31.44], [-7.41, 5.41, 31.13], [-7.42, 0.67, 28.95], [-7.42, 3.79, 28.51], [-7.42, 5.96, 26.3], [-7.42, 2.08, 25.68], [-7.42, 4.36, 23.52], [-7.43, 0.53, 22.99], [-7.5, 2.15, 20.42], [-7.43, 5.12, 20.55], [-1.42, 2.46, 31.44], [-1.42, 5.41, 31.13], [-1.42, 0.67, 28.95], [-1.43, 3.79, 28.51], [-1.43, 5.96, 26.3], [-1.42, 2.08, 25.68], [-1.41, 4.17, 23.46], [-1.46, 0.41, 23.0], [-1.36, 2.47, 20.75], [-1.49, 5.57, 20.44]], "largest_force_eV_per_A": 0.055}, "notes_on_the_results": {"warnings": ["The joined cell has rearranged, moving an atom of H in LaH₂ by 1.9 Å and an atom of Sn in Sn by 1.5 Å, and another search could end elsewhere."]}, "run_times": ["structure search with the learned potential PET-MAD and D3 (112 atoms): 281 s on 16 vCPUs (AMD EPYC).", "r²SCAN+rVV10 relaxation of a slab in our DFT code, 3 runs (40 to 112 atoms): 33 to 514 s each on 16 vCPUs (AMD EPYC).", "r²SCAN+rVV10 single point of a slab in our DFT code, 3 runs (40 to 112 atoms): 54 to 193 s each on 16 vCPUs (AMD EPYC, Intel Xeon)."]}